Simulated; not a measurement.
{"molecule": "TiCl2I", "what": "The cross section and rate for the ionisation of dichloroiodotitanium by electrons, with its polarisability, in the gas", "formula": "Cl2ITi", "about": "Each species is calculated as one molecule in vacuum, in its lowest form found. Molecules are chosen to fill series, and some have never been made.", "series": ["The ions of MCl2I, in the gas", "The ions of TiCl2X, in the gas", "The ions of TiClₙI, in the gas", "The ions of TiCl₃₋ₙIₙ, in the gas"], "method": {"structure": "The lowest form found of the neutral, a doublet, from starts that the learned potential OrbMol-v2 proposed. It was relaxed in ωB97X-D3(BJ), in PySCF.", "cross_section": "The binary-encounter-Bethe (BEB) model of Kim and Rudd (Phys. Rev. A 50, 3954), a formula with no fitted constant, on the binding and kinetic energies of Hartree–Fock orbitals from PySCF 2.15.1. Those are in def2-TZVP. The level with the largest share (34%) of the orbital that ωB97X-D3(BJ)'s ion lacks is moved to ωB97M-V's vertical ionisation energy, as is any that lies above that, and the others keep Hartree–Fock's energies, which are often too deep. The rates depend strongly on those levels, so they're rougher than the peak. It's the total over all the ions that a collision gives, but leaves out excitation followed by autoionisation. Orbitals of like energies are listed together. Atoms beyond Ne have that basis uncontracted, and SBKJC core potentials, after Huo and Kim (Chem. Phys. Lett. 319, 576). Ionisation from those cores is left out.", "on_G₀W₀'s_levels": "The same sum, on ωB97X-D3(BJ)'s orbitals in that basis, with their binding energies from PySCF's G₀W₀ (density-fitted, by analytic continuation), and with no level moved. Each estimates a band of the photoelectron spectrum, without spin–orbit coupling, though beyond about 20 eV a real band often breaks up into satellites. Levels that DFT puts deeper than 40 eV only keep DFT's energies, and are marked so. A level's make-up is Löwdin's, in the free atoms' orbitals. Each spin has levels of its own, which only roughly stand for the ion's multiplets.", "dipole_and_polarisability": "ωB97M-V without its VV10 term, in PySCF, with all electrons in x2c-TZVPPall and diffuse functions. The polarisability is the electronic part alone, from the dipole in small static fields."}, "checks_against_measurements": ["On 1 measured peak cross section of a transition metal's compound, BEB on Hartree–Fock's levels is off by 0.30 Å² (2.0%), but that is too few to judge. BEB on G₀W₀'s levels is off by 9.7%.", "The rates, and the cross sections away from the peak, aren't checked.", "On 23 measured first photoelectron bands of transition metals' compounds (mostly closed shells), G₀W₀ is off by a mean of 0.25 eV (2.6%) and at most 0.7 eV, which passes the limit of 5% that was set beforehand. Their deeper levels aren't checked.", "On 16 measured polarisabilities (of hydrides, halides, three metallocenes and OsO4), ωB97M-V is off by a mean of 0.31 Å³ (3.6%), which passes the limit of 6% that was set beforehand, as do its trends. It had no case like this one, so this counts as unchecked."], "doubts": ["Some of these results are doubtful; see the notes after them."], "vertical_ionisation_energy_eV": {"ωB97M-V": 9.17, "PBE0-D3(BJ)": 8.89, "r²SCAN-D4": 8.53, "B2GP-PLYP-D3(BJ)": 8.46, "CCSD(T)": 8.65}, "Hartree–Fock_orbitals_[binding_eV,kinetic_eV,electrons]": [[10.8, 13.8, 4], [11.9, 22.0, 1], [12.1, 18.7, 1], [13.0, 22.7, 2], [13.3, 22.9, 4], [13.4, 35.4, 1], [13.6, 22.8, 1], [13.9, 45.7, 1], [14.3, 30.1, 2], [14.8, 25.6, 1], [15.9, 72.1, 1, "moved to the ionisation energy"], [24.4, 11.3, 2], [29.6, 16.0, 4], [50.9, 66.4, 1], [52.4, 65.4, 2], [53.9, 66.0, 2], [54.9, 66.1, 1], [82.4, 37.3, 1], [84.3, 37.3, 1]], "BEB_cross_section_Å²": {"10 eV": 0.0377, "12 eV": 0.553, "15 eV": 2.57, "20 eV": 6.31, "30 eV": 10.7, "50 eV": 13.7, "70 eV": 14.1, "100 eV": 13.4, "200 eV": 10.3, "500 eV": 5.9, "1000 eV": 3.54}, "its_peak": {"eV": 66, "Å²": 14.1}, "BEB_rate_coefficient_for_Maxwellian_electrons_m³_per_s": {"kT = 2 eV": {"value": 3.8e-16, "with_the_methods'_highest_and_lowest_ionisation_energies": [3.8e-16, 4.1e-16]}, "kT = 3 eV": {"value": 3.3e-15, "with_the_methods'_highest_and_lowest_ionisation_energies": [3.3e-15, 3.4e-15]}, "kT = 5 eV": {"value": 2.2e-14, "with_the_methods'_highest_and_lowest_ionisation_energies": [2.2e-14, 2.2e-14]}, "kT = 10 eV": {"value": 1.1e-13, "with_the_methods'_highest_and_lowest_ionisation_energies": [1.1e-13, 1.1e-13]}}, "on_G₀W₀'s_levels": {"G₀W₀_levels_[binding_eV,kinetic_eV,electrons,make-up]": [[9.6, 84.7, 1, "69% Ti 3d"], [10.4, 15.1, 4, "88% I 5p"], [11.4, 20.7, 1, "80% I 5p"], [11.5, 27.8, 1, "67% I 5p"], [12.4, 23.1, 4, "93% Cl 3p"], [12.6, 25.0, 3, "87% Cl 3p"], [12.7, 27.6, 1, "78% Cl 3p"], [13.2, 33.4, 2, "82% Cl 3p"], [13.7, 27.2, 1, "82% Cl 3p"], [13.7, 33.8, 1, "75% Cl 3p"], [21.0, 11.5, 2, "92% I 5s"], [24.8, 16.2, 4, "90% Cl 3s"], [45.2, 65.2, 2, "100% Ti 3p", "DFT's"], [46.4, 65.1, 4, "99% Ti 3p", "DFT's"], [71.3, 36.9, 2, "99% Ti 3s", "DFT's"]], "BEB_cross_section_Å²": {"10 eV": 0.0152, "12 eV": 0.71, "15 eV": 3.25, "20 eV": 7.2, "30 eV": 12.0, "50 eV": 15.1, "70 eV": 15.5, "100 eV": 14.6, "200 eV": 11.2, "500 eV": 6.38, "1000 eV": 3.83}, "its_peak": {"eV": 64, "Å²": 15.5}, "BEB_rate_coefficient_for_Maxwellian_electrons_m³_per_s": {"kT = 2 eV": 4.7e-16, "kT = 3 eV": 4e-15, "kT = 5 eV": 2.5e-14, "kT = 10 eV": 1.2e-13}, "agreement": "Its first level, at 9.57 eV, is 4% above ωB97M-V's vertical ionisation energy without its spin–orbit shift. Its peak is 10% above that on Hartree–Fock's levels, and its rate at kT = 3 eV is 20% above theirs."}, "in_ωB97M-V": {"dipole_moment_D": 0.15, "mean_polarisability_Å³": 14.7}, "atoms_in_ωB97X-D3(BJ)_Å": "Ti 0.000 0.000 0.000; Cl 1.002 -1.304 -1.442; Cl -0.013 2.172 -0.253; I -1.171 -1.022 1.995", "notes_on_the_results": {"doubts": ["ωB97M-V is 0.52 eV from CCSD(T) for the vertical ionisation energy, so the main value is unsure.", "CCSD(T) is unsure, since its triples move it by 0.91 eV for the vertical ionisation energy."]}, "run_times": ["ωB97X-D3(BJ) relaxations of a neutral species, with its vibrations, and its single points in four functionals and with spin–orbit coupling, and its ions at that structure, its Hartree–Fock orbitals and its dipole in small fields, in PySCF (4 atoms): 858 s on 4 vCPUs (AMD EPYC).", "ωB97X-D3(BJ) single points of a neutral and its cation, with the neutral's Hartree–Fock orbitals and G0W0 levels, in PySCF (4 atoms): 99 s on 4 vCPUs (Intel Xeon)."]}